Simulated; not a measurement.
{"formula": "Sr2YSbO6", "space_group": "Fm-3m", "property": "spin–orbit splittings at the band edges", "method": {"name": "r²SCAN with spin–orbit coupling", "program": "dft", "known_error": "In our tests on 11 semiconductors with no atom heavier than tellurium, r²SCAN's split-off energies were typically 5% under the measured ones (in Carrier and Wei, arXiv:cond-mat/0403409), while its gaps are usually too narrow, and its spin splittings have had only one test against measurement (Sakano et al., arXiv:1205.3005)."}, "notes": ["The bands, and so the gap, were made self-consistent with spin–orbit coupling, with no atom moved.", "The crystal has an inversion, which with time reversal keeps every level twofold, so no band's spins are split.", "The remaining notes are on the crystal's structure and ground state.", "A real form can lie above another if it is made at high pressure or temperature. DFT can also misrank two forms, as r²SCAN puts rutile above anatase, and hcp Co above bcc.", "The gap in r²SCAN is typically 20 to 30% too narrow, by our tests."], "caution": "The crystal's structure or ground state is in some doubt; see the notes after the results.", "structure": {"cell": {"a": 8.308}, "sites": [["Sr", "8c", 0.25, 0.25, 0.25], ["Y", "4a", 0, 0, 0], ["Sb", "4b", 0.5, 0.5, 0.5], ["O", "24e", 0.2632, 0, 0]], "relaxed_in": "r²SCAN", "starting_structure": "a calculated one from the Materials Project"}, "values": {"r²SCAN_gap_without_the_coupling_eV": 4.61, "r²SCAN_gap_with_the_coupling_eV": 4.61, "valence_top_at": "Γ", "conduction_bottom_at": "Γ", "valence_split_off_energy_eV": 0.018, "valence_spin_splitting_meV": 0, "valence_spin_splitting_coefficient_α_eV_Å": 0, "conduction_spin_splitting_meV": 0, "conduction_spin_splitting_coefficient_α_eV_Å": 0}, "ground_state": {"method": "r²SCAN", "program": "dft", "energy_above_hull_meV_per_atom": 48, "magnetic_order": "none"}, "notes_on_the_results": {"notes": ["Without the coupling, the valence edge at Γ is a threefold level. With it, the edge there is fourfold, counting spins, and a twofold level lies 18 meV lower, which is the split-off energy.", "Without the coupling, the conduction edge isn't a threefold level that lies clear of the other bands, so it gets no split-off energy.", "The remaining notes are on the crystal's structure and ground state.", "The crystal lies 48 meV per atom above another structure of this formula, one from the Materials Project in space group P2_1/c."]}, "run_times": {"this_property": ["r²SCAN+SOC single point with band energies (10 atoms, 4×4×4 k-mesh, with a search for the band edges over many further k-points): 19 s on 16 vCPUs (AMD EPYC)."]}}